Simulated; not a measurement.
{"material": "R-3c Zr₃O(0001) on Pm-3m HfIr₃(111)", "family": "joints between two conductors", "design": {"substrate": "HfIr3", "film": "Zr3O", "fit": 1}, "method": "One abrupt interface between two stoichiometric slabs in vacuum, at 0 K, with the film strained to the substrate. Indices are on the axes of each space group's standard setting. Each crystal was relaxed beforehand in r²SCAN+rVV10 in VASP. The learned potential PET-MAD ranked its faces and endings, and with D3 chose the arrangement, and but for magnetic metals and some other magnets set the film's thinning and inner displacements and each slab's far face, which DFT holds as they are. r²SCAN+rVV10 in our DFT code (PAW, 480 eV, dipole correction) relaxed up to 6 Å on each side of the interface, and the same atoms of each slab alone, for up to three pairs of endings. The values are those of the pair with the highest work of separation less the cost of its two cuts, which is the potential's less what the bare slabs gain in DFT.", "check_against_measurements": {"summary": "The works were compared with published values for 30 pairs. The 6 pairs of solid elements, whose values rest on estimated surface energies, were 0.27 J/m² off (root mean square), but the 24 of a metal on a carbide, nitride or boride, mostly measured as liquid drops and then raised by 28% (the median by which the solid metals' calculated surface energies exceed their liquids' measured surface tensions), were 1.3 J/m² too high on average, and their differences hardly beat predicting none (1.15 against 1.26 J/m²). The work functions of 41 faces, nearly all of elements, were 0.31 eV off, and 0.11 eV too low on average. Works between other compounds, and the distance, are unchecked. About a fifth of the library was added after this comparison: most of its magnets, ordered alloys and semimetals, every crystal of over 24 atoms, and those with Pr, Nd or a noble gas.", "properties": {"work of separation": {"bar": "missed, with an error in a change of 1.18 J/m², against a bar of 0.45 and 1.44 for predicting no change", "least_change_taken_as_resolved": "1.45 J/m²"}, "contact potential": {"bar": "missed, with an error in a change of 0.41 eV, against a bar of 0.30 and 0.82 for predicting no change", "least_change_taken_as_resolved": "0.45 eV"}}}, "warnings": ["Nothing tests how far the two crystals would react in time, or whether this interface could be grown. Other faces, endings or oxygen contents can give very different values."], "substrate": {"formula": "HfIr3", "space_group": "Pm-3m", "lattice_lengths_A": [3.926, 3.926, 3.926], "face": "(111)", "cells_in_the_ending": 1, "outer_planes_before_relaxing": "HfIr₃, HfIr₃ at 2.3 Å", "on_the_relaxed_bare_face": "each element's outermost atom lies at a depth of 0.0 Å for Hf and 0.1 Å for Ir", "bare_work_function_eV": 4.92}, "film": {"formula": "Zr3O", "space_group": "R-3c", "lattice_lengths_A": [5.644, 5.644, 15.541], "face": "(0001)", "cells_in_the_ending": 1, "outer_planes_before_relaxing": "Zr₃, O at 1.3 Å, Zr₃ at 2.6 Å", "on_the_relaxed_bare_face": "each element's outermost atom lies at a depth of 0.0 Å for Zr and 1.3 Å for O", "note": "The lattice lengths are the unstrained crystal's, and the bare levels the strained film's.", "bare_work_function_eV": 4.42}, "fit": "1 cell of Zr₃O(0001) on 1 of HfIr₃(111), with [11-20] along [10-1], in 26.7 Å² and 44 atoms; the film is strained by −1.6% and −1.6% in the plane and +1.3% along its normal", "values": {"work_of_separation_J_per_m2": 5.54, "shortest_distance_across_A": 2.63, "contact_potential_eV": -0.5}, "standard_errors": {}, "definitions": {"work_of_separation_J_per_m2": "The energy to part the interface into two relaxed slabs, with the film still strained.", "shortest_distance_across_A": "The shortest distance between an atom of the substrate and one of the film.", "contact_potential_eV": "The film's work function less the substrate's, on the bare faces that join."}, "search": ["the learned potential PET-MAD, with D3's dispersion, relaxed 32 placings of 2 pairs of endings, and has a work of separation of 5.52 J/m² for this one", "HfIr₃ ends, before relaxing and in one cell of its face, in HfIr₃, HfIr₃ at 2.3 Å", "Zr₃O ends, before relaxing and in one cell of its face, in Zr₃, O at 1.3 Å, Zr₃ at 2.6 Å"], "other_endings": ["in the same DFT with Zr₃O ending in O, Zr₃ at 1.3 Å, O at 2.6 Å, which ranks 1.58 J/m² behind: contact potential −0.92 eV and work of separation 3.98 J/m², with a bare work function of 4.01 eV for Zr₃O and O–Hf nearest across (its joined cell's furthest atom, of O, moved 0.60 Å)"], "bonding": "shortest distance across 2.63 Å (Zr–Ir, the film's atom first); contacts within 1.17 times their covalent radii and 0.7 Å of both atoms' shortest: Zr–Ir 22.5 per nm² at 2.63–2.84 Å, Zr–Hf 3.7 per nm² at 2.83 Å", "structure": {"cell_A": [[5.552, 0.0, 0.0], [-2.776, 4.808, 0.0], [0.0, 0.0, 38.4]], "symbols": "Hf Ir Ir Ir Hf Ir Ir Ir Hf Ir Ir Ir Hf Ir Ir Ir Hf Ir Ir Ir Hf Ir Ir Ir O Zr Zr Zr O Zr Zr Zr O Zr Zr Zr O Zr Zr Zr O Zr Zr Zr", "substrate_atoms": 24, "positions_from_the_learned_potential_A": [[2.78, 1.6, 6.67], [-1.39, 4.0, 6.65], [0.0, 1.6, 6.65], [1.38, 4.0, 6.65], [-0.01, 3.21, 8.85], [4.16, 0.8, 8.86], [2.77, 3.2, 8.86], [1.39, 0.81, 8.86], [0.0, -0.0, 11.13], [1.39, 2.4, 11.13], [2.78, -0.0, 11.13], [-1.39, 2.4, 11.13], [2.78, 1.61, 13.36], [-1.38, 4.01, 13.42], [0.0, 1.6, 13.42], [1.38, 4.01, 13.42], [-0.01, 3.18, 15.71], [4.15, 0.8, 15.65], [2.77, 3.2, 15.65], [1.42, 0.82, 15.67], [0.04, 0.06, 17.75], [1.41, 2.41, 18.08], [0.01, 4.73, 18.02], [4.04, 2.34, 18.02], [1.57, 2.75, 31.75], [2.48, 4.3, 30.72], [-0.23, 2.77, 30.73], [2.43, 1.18, 30.73], [-1.21, 4.35, 29.43], [0.61, 4.39, 28.16], [0.62, 1.1, 28.16], [3.46, 2.74, 28.17], [4.34, 1.15, 26.87], [-0.27, 2.71, 25.55], [2.51, 1.18, 25.55], [2.45, 4.35, 25.56], [1.56, 2.76, 24.25], [3.4, 2.77, 22.95], [0.59, 4.31, 22.93], [0.67, 1.15, 22.95], [-1.22, 4.36, 21.65], [2.46, 1.15, 20.28], [2.41, 4.23, 20.51], [-0.29, 2.78, 20.27]], "relaxed_positions_A": [[2.78, 1.6, 6.67], [-1.39, 4.0, 6.65], [0.0, 1.6, 6.65], [1.38, 4.0, 6.65], [-0.01, 3.21, 8.85], [4.16, 0.8, 8.86], [2.77, 3.2, 8.86], [1.39, 0.81, 8.86], [0.0, 0.0, 11.13], [1.39, 2.4, 11.13], [2.78, 0.0, 11.13], [-1.39, 2.4, 11.13], [2.77, 1.58, 13.36], [-1.39, 3.98, 13.42], [-0.0, 1.59, 13.42], [1.37, 3.98, 13.41], [-0.01, 3.17, 15.73], [4.14, 0.77, 15.65], [2.77, 3.14, 15.64], [1.4, 0.78, 15.66], [-0.0, -0.06, 17.69], [1.37, 2.33, 18.1], [-0.01, 4.75, 18.08], [4.07, 2.29, 18.08], [1.68, 3.02, 31.82], [2.59, 4.56, 30.78], [-0.12, 3.03, 30.79], [2.54, 1.45, 30.79], [-1.1, 4.62, 29.49], [0.72, 4.65, 28.22], [0.73, 1.37, 28.23], [3.57, 3.01, 28.23], [4.45, 1.42, 26.93], [-0.16, 2.98, 25.62], [2.62, 1.45, 25.62], [2.56, 4.62, 25.62], [1.68, 3.02, 24.3], [3.5, 3.04, 22.99], [0.7, 4.56, 22.96], [0.78, 1.41, 23.0], [-1.11, 4.62, 21.68], [2.57, 1.42, 20.34], [2.54, 4.61, 20.5], [-0.21, 3.07, 20.25]], "largest_force_eV_per_A": 0.052}, "run_times": ["structure search with the learned potential PET-MAD and D3 (44 atoms): 151 s on 16 vCPUs (AMD EPYC).", "r²SCAN+rVV10 relaxation of a slab in our DFT code, 5 runs (20 to 44 atoms): 39 to 333 s each on 16 vCPUs (AMD EPYC, Intel Xeon).", "r²SCAN+rVV10 single point of a slab in our DFT code, 5 runs (20 to 44 atoms): 46 to 191 s each on 16 vCPUs (Intel Xeon)."]}